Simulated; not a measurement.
{"step": "Ir(Me-amd)* + O* → Ir* + CH3NC(CH3)(O)NCH3*", "abbreviations": {"Me-amd": "N,N'-dimethylacetamidinate, C4H9N2"}, "face": "Ir(111)", "about": "Part of a network of reactions for the thermal atomic layer deposition of Ir on itself. The slab was cut from the crystal at rev-vdW-DF2's lattice (a = 3.859 Å), and is 11.1 Å thick, with its lowest 67% of atoms held. In rev-vdW-DF2's tests of this slab with Cl, CO and an adatom, a finer k-mesh than the energies' moved an energy of adsorption by up to 0.02 eV (1.0%), a wider cell (where the site was the same) by 0.05 eV (2.3%), and more held layers by 0.06 eV (2.9%), where the percentages are of those energies' mean size.", "method": "Plane-wave PAW DFT in our DFT code. rev-vdW-DF2 made the structures and vibrations, from starts that learned potentials proposed, and r²SCAN+rVV10, optB88-vdW and RPBE are single points on those structures. optB88-vdW is close kin to rev-vdW-DF2, so their agreement shows little, and RPBE has no dispersion, so it binds large fragments too weakly. A star marks what is adsorbed. Each fragment is alone in its cell on a clean face, where a film that grows is crowded and rough. Energies are electronic, with no zero-point energy unless they say so. The slab is Ir96, with its lowest 64 atoms held, in a cell of 1.03 nm² by 30 Å, with a dipole correction. Its k-mesh is 2×2 shifted for structures and 3×3 shifted for energies, which are extrapolated from a Gaussian smearing of 0.2 eV. Each energy had a search for lower electronic states. rev-vdW-DF2's also tested for a magnet, and the other methods have spin only where it found one. Wavenumbers are with the slab held still, so by the reduced mass the stretch of a bond to one of its atoms is too low, by up to about half where that atom is much the lighter. Reactants and products are each at their lowest found, and apart, from runs that aren't among those timed here. Atoms count as bonded within 1.22 times the sum of their covalent radii plus 0.1 Å, and hollows of different stacking aren't told apart.", "search": "The learned potential PET-MAD began 32 scans, and refined the lowest, which it also tried at 24 other places. Another learned potential climbed from 32 copies of the lowest tops. DFT tried 1 of the lowest paths, and a lower one may exist. Moves between sites and conformers are taken to be faster than the step. One calculator jumped between all these structures, which is the likely cause of any warning on its trajectory's energy.", "known_errors": ["Against 15 barriers of small molecules on Ru, Rh, Ir and NiAl, derived from measurements (three are those of functionals that match molecular beams, one of them RPBE), the mean absolute error was 0.41 eV (46% of the mean size) in rev-vdW-DF2, 0.50 (55%) in r²SCAN+rVV10, 0.35 (39%) in optB88-vdW and 0.16 (18%) in RPBE. On average rev-vdW-DF2 put the 7 from the gas 0.56 eV (77%) too low, the 5 splittings on the surface 0.29 eV (31%) too low and the 3 recombinations 0.28 eV (22%) too high. In rev-vdW-DF2, 29 differences between them of over 0.2 eV (0.87 on average) were 58% off, and 86% had the right sign. So rev-vdW-DF2 missed our pass mark (0.2 eV and 25%, with differences under 50% off and 85% right in sign). RPBE met it. Trends between faces are barely tested. No measured case had a halogen, a precursor or a large ligand, or was on Mo or a silicide.", "In all 26 whole reactions that were checked against tabulated enthalpies (of metal halides, carbonyls and RuO₄), all four methods put the way from the gaseous precursor to the film too far uphill, by a mean 1.6 to 1.9 eV a molecule (47% to 57% of the mean size). Their spread doesn't show this error, and how it's shared among the steps is unknown.", "A random 162 steps were searched again on PET-MAD alone, about three times as hard and from another seed. In rev-vdW-DF2 its top was over 0.1 eV lower (about 14% of a typical barrier) in 24, and that much higher in 11. Only 10 of the lower ones were converged saddles that lead to the products, and those were at most 0.5 eV lower.", "As a test of the program alone, VASP made r²SCAN+rVV10 single points on the same structures for 1099 steps of smaller fragments without spin. Its barriers differed from our DFT code's by a mean 0.004 eV (0.6% of their mean size), and by at most 0.03."], "outcome": "The top is a saddle that was converged on DFT's forces, with a negative curvature along its mode. DFT relaxations from its two sides gave the structures before and after it. Those could stop at 0.05 eV/Å, so either may be a shelf and no true minimum. It's the highest point of a path of several stages, not all of which DFT followed.", "top_above_the_reactants_eV": {"rev-vdW-DF2": 1.54, "r²SCAN+rVV10": 1.6, "optB88-vdW": 1.57, "RPBE": 2.36, "range": "0.82 eV, 46% of their mean size (0.06 eV without RPBE)"}, "reaction_energy_eV": {"rev-vdW-DF2": 1.17, "r²SCAN+rVV10": 1.21, "optB88-vdW": 1.2, "RPBE": 1.81, "range": "0.64 eV, 47% of their mean size (0.04 eV without RPBE)", "signs": "agree"}, "rates": {"about": "By transition-state theory, at kT/h over the highest in free energy of the top and the two sides, with no tunnelling, diffusion or count of equivalent paths. Where two fragments meet, a constant is per site, and is to be multiplied by both coverages. The adsorbate's atoms vibrate harmonically on a rigid slab, with imaginary modes and those under 50 cm⁻¹ raised to that, which understates the entropy of what is loosely bound.", "°C": [200, 300, 400], "forward": {"rev-vdW-DF2_zero_point_change_to_the_top_eV": 0.02, "rev-vdW-DF2_prefactor_over_the_top_at_300_°C_per_s": "6.0e+10", "log10_rate_constant_per_s": {"rev-vdW-DF2": [-5.8, -3.0, -1.0], "r²SCAN+rVV10": [-6.4, -3.4, -1.4], "optB88-vdW": [-6.0, -3.1, -1.1], "RPBE": [-14.5, -10.2, -7.1], "range": [8.7, 7.2, 6.1], "range_without_RPBE": [0.6, 0.4, 0.4]}}, "backward": {"rev-vdW-DF2_zero_point_change_to_the_top_eV": 0.01, "rev-vdW-DF2_prefactor_over_the_top_at_300_°C_per_s": "2.2e+12", "log10_rate_constant_per_s": {"rev-vdW-DF2": [8.3, 9.0, 9.5], "r²SCAN+rVV10": [8.1, 8.9, 9.4], "optB88-vdW": [8.4, 9.1, 9.6], "RPBE": [6.4, 7.5, 8.2], "range": [2.0, 1.6, 1.4], "range_without_RPBE": [0.3, 0.2, 0.2]}}}, "in_rev-vdW-DF2": {"apart": {"Ir(Me-amd)*": "Ir to 3 Ir", "O*": "O to 3 Ir", "Ir*": "Ir to 3 Ir", "CH3NC(CH3)(O)NCH3*": "N to 1 Ir (×2); O to 1 Ir"}, "along_the_path": {"before": {"eV_against_the_top_on_the_structures_mesh": -0.08, "parting_Ir1–N12_Å": 2.14, "forming_C7–O17_Å": 2.67, "bonded": "Ir to 4 Ir; N to 1 Ir (×2); O to 1 Ir"}, "top": {"eV_against_the_top_on_the_structures_mesh": 0.0, "parting_Ir1–N12_Å": 2.05, "forming_C7–O17_Å": 2.04, "bonded": "Ir to 3 Ir; N to 1 Ir (×2); O to 1 Ir"}, "after": {"eV_against_the_top_on_the_structures_mesh": -0.71, "parting_Ir1–N12_Å": 2.01, "forming_C7–O17_Å": 1.38, "bonded": "Ir to 3 Ir; N to 1 Ir (×2); O to 1 Ir"}}, "at_the_top": {"bonds_to_the_slab_Å": {"Ir1–Ir(s)": [2.42, 2.47, 2.71], "N6–Ir(s)": [2.05], "N12–Ir(s)": [2.15], "O17–Ir(s)": [1.84]}, "own_bonds_Å": {"C2–N6": 1.46, "N6–C7": 1.34, "C7–C8": 1.5, "Ir1–N12": 2.05, "C7–N12": 1.44, "N12–C13": 1.48}, "bader_charge_e": -0.7, "bader_charges_e": {"Ir1": 0.12, "C2": 0.32, "N6": -1.03, "C7": 0.92, "C8": 0.04, "N12": -0.92, "C13": 0.28, "O17": -0.72}, "work_function_eV": {"clean": 5.75, "with_it": 4.21}, "d_band_centre_of_the_bonded_atoms_when_clean_eV": -2.13, "largest_move_of_a_slab_atom_Å": 0.17, "wavenumbers_cm-1": "270i 64 88 104 122 148 160 178 201 216 223 265 281 284 313 384 422 458 495 501 607 646 776 924 992 1001 1069 1078 1085 1102 1128 1201 1345 1362 1374 1395 1407 1417 1422 1431 1443 1462 2899 2907 2944 2964 2985 2995 2998 3049 3081", "structure_Å": "Ir1 0.00 0.00 1.90; C2 -3.61 2.23 2.93; H3 -3.19 2.27 3.95; H4 -3.39 3.18 2.43; H5 -4.71 2.12 2.99; N6 -3.01 1.15 2.15; C7 -2.84 -0.03 2.76; C8 -3.27 -0.22 4.19; H9 -4.22 0.30 4.35; H10 -2.52 0.18 4.89; H11 -3.43 -1.28 4.40; N12 -1.81 -0.91 2.25; C13 -1.67 -2.19 2.98; H14 -0.86 -2.76 2.52; H15 -2.61 -2.76 2.90; H16 -1.42 -2.01 4.04; O17 -4.39 -1.09 1.98; Ir(s) -1.70 -1.10 0.11; Ir(s) 1.14 -1.16 0.04; Ir(s) -0.33 1.47 0.00; Ir(s) -3.06 1.34 0.10; Ir(s) -4.46 -1.09 0.14"}}, "run_times": ["a search for a fragment's poses with the learned potential PET-MAD (112 atoms): 1,028 s on 16 vCPUs (AMD EPYC).", "a search for a step's saddles with the learned potential PET-MAD (113 atoms): 4,310 s on 16 vCPUs (Intel Xeon).", "rev-vdW-DF2 search for a saddle and its ends in our DFT code, with the learned potential PET-MAD choosing the steps (113 atoms): 3,627 s on 16 vCPUs (Intel Xeon).", "rev-vdW-DF2 relaxation of a slab in our DFT code (96 atoms): 58 s on 16 vCPUs (AMD EPYC).", "rev-vdW-DF2 single point on a slab in our DFT code, with a search for lower electronic states, 3 runs (96 to 113 atoms): 37 to 2,317 s each on 16 vCPUs (AMD EPYC, Intel Xeon).", "r²SCAN+rVV10 single point on a slab in our DFT code, with a search for lower electronic states, 2 runs (96 to 113 atoms): 276 to 318 s each on 16 vCPUs (AMD EPYC, Intel Xeon).", "optB88-vdW single point on a slab in our DFT code, with a search for lower electronic states, 2 runs (96 to 113 atoms): 70 to 127 s each on 16 vCPUs (AMD EPYC, Intel Xeon).", "RPBE single point on a slab in our DFT code, with a search for lower electronic states, 2 runs (96 to 113 atoms): 52 to 91 s each on 16 vCPUs (AMD EPYC).", "searches for saddles and their ends with a learned potential, and not DFT (113 atoms): 8 s on one shared H100.", "rev-vdW-DF2 force constants of an adsorbate by finite differences in our DFT code, 3 runs (113 atoms): 1,091 to 2,977 s each on 16 vCPUs (AMD EPYC, Intel Xeon)."]}